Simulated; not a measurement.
{"subject": "Si with Se on 3.12% of the Si sites (1.5×10²¹ cm⁻³)", "series": ["Dopants on 3.12% of the Si sites of Si (1.5×10²¹ cm⁻³)", "Se in Si"], "host": {"name": "Si", "space_group": "Fd-3m", "conventional_vectors_ang": {"a": [5.444, 0.0, 0.0], "b": [0.0, 5.444, 0.0], "c": [0.0, 0.0, 5.444]}, "about": "Its lattice was relaxed beforehand in our DFT code, with r²SCAN.", "conduction_edge_at": "0.83 of the way from Γ to X", "valence_edge_at": "Γ"}, "cell": {"about": "One neutral dopant in a periodic cell with the undoped lattice, so the dopants form an ordered array, all of them substitutional, with no pairs, clusters or compensating defects. It doesn't show whether so much can be dissolved, or how much of it would be active in a real sample. In particular, one neutral dopant can't form a negative DX centre by taking another's electron.", "formula": "Si31Se", "nearest_dopants_apart_ang": 9.4, "vectors_ang": [[-5.444, 5.444, 5.444], [5.444, -5.444, 5.444], [5.444, 5.444, -5.444]]}, "structure": {"method": "r²SCAN in VASP 6.6.1 (our patched build), on a k-mesh of 3×3×3, through Γ, with our own optimiser. PBEsol first relaxed 6 starts with no symmetry in a cell of 64 atoms: the dopant on its site, with its neighbours moved out or in, with a bond broken in either of two ways, and shaken. r²SCAN then relaxed the lowest few there, each with the symmetry that it nearly had, and the best once more with no symmetry and a bond stretched. The lowest, and up to three others that might be lower at this concentration, were then relaxed in this cell. A form with less symmetry is taken only if it's lower by about 0.03 eV. In r²SCAN, a dopant whose valence differs from the replaced atom's began with a moment, and unless one is given lost it, or was lower without it. A hybrid's own relaxation, which wasn't run, might trap a carrier that this leaves free.", "known_error": "The search can miss a lower form for a dopant with two or more spare electrons. ", "site": "Si site, beside 4 Si", "point_group": "-43m", "keeps_the_site's_symmetry": true, "dopant's_move_ang": 0.0, "bonds_ang": ["Si 2.543", "Si 2.543", "Si 2.543", "Si 2.543"], "the_replaced_atom's_bonds_ang": ["Si 2.357", "Si 2.357", "Si 2.357", "Si 2.357"], "atoms_near_the_dopant_ang": ["Se 0.000 0.000 0.000", "Si -1.468 1.468 1.468", "Si -1.468 -1.468 -1.468", "Si 1.468 -1.468 1.468", "Si 1.468 1.468 -1.468", "Si -0.019 -2.737 2.737", "Si -0.019 2.737 -2.737", "Si -2.737 -0.019 2.737", "Si 2.737 2.737 0.019", "Si 2.737 0.019 2.737", "Si -2.737 2.737 -0.019", "Si 0.019 2.737 2.737", "Si 0.019 -2.737 -2.737", "Si 2.737 -0.019 -2.737", "Si 2.737 -2.737 -0.019", "Si -2.737 0.019 -2.737", "Si -2.737 -2.737 0.019"]}, "lattice_strain": {"method": "r²SCAN in VASP 6.6.1 (our patched build): the doped cell's stress, less the undoped cell's and corrected for the plane waves' cutoff and the forces left on its atoms, over the host's stiffness. This is the strain that would free the cell, to first order, averaged over the dopant's orientations. It includes the free carriers' own effect. The bands below are at the undoped lattice, and the gap's further change is the undoped host's under this strain, in r²SCAN.", "known_error": "Against measured lattices, for 17 dopants in Si, Ge, diamond, GaAs, GaSb and two oxides, the median error in the strain over the dopants' density was 0.25 Å³, or 9%, with every sign right, which passed our check. In those oxides, Nb's in SrTiO₃ was 1% too large, and Sn's in In₂O₃ 37% too small. It has no layered host.", "mean_linear_strain_percent": 0.213, "linear_strain_over_the_dopants'_density_ang3": 1.37, "gap's_further_change_eV": 0.011}, "bands": {"method": "Each method is a self-consistent run in VASP 6.6.1 (our patched build) on the structure above, with a Gaussian smearing of 0.08 eV and no spin–orbit coupling. Our own script unfolds its orbitals by projecting them on the host's Bloch states. A doped cell's band edge is where most of the weight of the host's edge state has gone, so the dopant's own states may lie in the gap beyond it. Where the dopant splits degenerate states, an edge or valley is the mean of those that fold onto one k-point of the cell. Changes are from the same cell with no dopant, and an edge's own shift is against the mean potential at the cores of the host's atoms beyond the dopant's neighbours. A share on an atom is that of the weight within all the atoms' spheres. Carriers count as free where over half of their orbital (or 35%, if that gives a whole number of them) lies on the host's few states nearest the edge, or nearly all on its nearest dozen, and the edge itself holds some. Two filled orbitals that share one such state evenly count as one. The plane waves reach 330 eV, with the PAW files Se_GW and Si_GW. Levels are from the doped cell's valence edge, and their ranges are over the k-points that were run. The dopant's own are the states with over a quarter of their weight on it, within the energies that were looked at. For these levels, an edge that isn't well defined is taken as the undoped cell's, aligned by the potential at the cores, or, in a cell with no free carriers or partly filled band, as its lowest empty level, if that is higher.", "known_error": "Which of a dopant's carriers are bound, and its own levels, weren't checked against measurements, and one dopant in a cell can't be a mixture of charge states. Mo on 6.25% of In₂O₃'s In sites has no free electrons here in HSE06, though measured Mo-doped films have 2 to 5×10²⁰ cm⁻³. In our tests on F in ZnO and Al in Si, a cutoff of 620 eV with finer grids moved the meta-GGAs' change of gap, Fermi level and mass by at most 1%. For Al in 54 atoms of Si, a finer k-mesh moved HSE06's by 3%, 1% and under 1%. The array's shape matters. For 147 dopants in two shapes of cell, scaled to one concentration, r²SCAN's change of gap differed by a median of 0.012 eV (28% of it), and for one in ten by over 0.04 eV, or more than its own size.", "HSE06, a screened hybrid": {"k_mesh": "2×2×2, shifted off Γ", "spin": "It was run without spin.", "outcome": "The dopant mixes so strongly with the host's conduction band that its electrons are neither clearly free nor clearly bound, so they are given no number, Fermi level or mass.", "undoped_gap_eV": 1.142, "conduction_edge": {"note": "It isn't well defined, since the dopant spreads its weight over levels that lie well apart.", "split_between": [{"shift_eV": -0.466, "weight_percent": 56}, {"shift_eV": 0.191, "weight_percent": 38}]}, "valence_edge": {"shift_eV": -0.188, "weight_kept_percent": 94, "on_the_dopant_percent": 3.5}, "gap_between_the_cell's_filled_and_empty_bands_at_the_k_points_run_eV": -0.041, "impurity_bands_in_the_gap": [{"range_at_its_few_k_points_eV": [0.54, 1.42], "on_the_dopant_percent": 12, "on_its_neighbours_percent": 32, "can_hold_electrons": 2}], "energies_looked_at_eV": [-1.0, 3.4], "notes": ["The cell's own gap is negative, as its filled and empty bands overlap.", "Its k-mesh is too coarse to give a wide band's mean level or filling, and may part one such band into several entries."]}, "r²SCAN, a meta-GGA": {"k_mesh": "6×6×6, shifted off Γ", "spin": "It was run without spin.", "outcome": "The dopant mixes so strongly with the host's conduction band that its electrons are neither clearly free nor clearly bound, so they are given no number, Fermi level or mass.", "undoped_gap_eV": 0.779, "conduction_edge": {"note": "It isn't well defined, since the dopant spreads its weight over levels that lie well apart.", "split_between": [{"shift_eV": -0.349, "weight_percent": 62}, {"shift_eV": 0.227, "weight_percent": 33}]}, "valence_edge": {"shift_eV": -0.189, "weight_kept_percent": 93, "on_the_dopant_percent": 3.8}, "gap_between_the_cell's_filled_and_empty_bands_at_the_k_points_run_eV": -0.11, "impurity_bands_in_the_gap": [{"mean_eV": 0.91, "range_eV": [0.33, 1.15], "filled_percent": 94, "on_the_dopant_percent": 14, "on_its_neighbours_percent": 37, "can_hold_electrons": 2}], "energies_looked_at_eV": [-0.9, 2.9], "notes": ["The cell's own gap is negative, as its filled and empty bands overlap."]}, "TASK, a meta-GGA made for band gaps": {"k_mesh": "6×6×6, shifted off Γ", "spin": "It was run without spin.", "outcome": "The dopant mixes so strongly with the host's conduction band that its electrons are neither clearly free nor clearly bound, so they are given no number, Fermi level or mass.", "undoped_gap_eV": 1.024, "conduction_edge": {"note": "It isn't well defined, since the dopant spreads its weight over levels that lie well apart.", "split_between": [{"shift_eV": -0.447, "weight_percent": 55}, {"shift_eV": 0.212, "weight_percent": 40}]}, "valence_edge": {"shift_eV": -0.205, "weight_kept_percent": 94, "on_the_dopant_percent": 3.9}, "gap_between_the_cell's_filled_and_empty_bands_at_the_k_points_run_eV": -0.027, "impurity_bands_in_the_gap": [{"mean_eV": 1.08, "range_eV": [0.46, 1.34], "filled_percent": 97, "on_the_dopant_percent": 14, "on_its_neighbours_percent": 37, "can_hold_electrons": 2}], "energies_looked_at_eV": [-1.1, 3.2], "notes": ["The cell's own gap is negative, as its filled and empty bands overlap."]}, "LAK, a meta-GGA made for gaps and bonding": {"k_mesh": "6×6×6, shifted off Γ", "spin": "It was run without spin.", "outcome": "The dopant mixes so strongly with the host's conduction band that its electrons are neither clearly free nor clearly bound, so they are given no number, Fermi level or mass.", "undoped_gap_eV": 1.137, "conduction_edge": {"note": "It isn't well defined, since the dopant spreads its weight over levels that lie well apart.", "split_between": [{"shift_eV": -0.389, "weight_percent": 57}, {"shift_eV": 0.196, "weight_percent": 38}]}, "valence_edge": {"shift_eV": -0.183, "weight_kept_percent": 95, "on_the_dopant_percent": 3.6}, "gap_between_the_cell's_filled_and_empty_bands_at_the_k_points_run_eV": -0.019, "impurity_bands_in_the_gap": [{"mean_eV": 1.19, "range_eV": [0.65, 1.41], "filled_percent": 97, "on_the_dopant_percent": 15, "on_its_neighbours_percent": 39, "can_hold_electrons": 2}], "energies_looked_at_eV": [-0.9, 3.2], "notes": ["The cell's own gap is negative, as its filled and empty bands overlap."]}}, "run_times": ["PBEsol relaxation of a doped cell in VASP, 6 runs (64 atoms): 186 to 320 s each on 8 vCPUs (AMD EPYC, Intel Xeon).", "r²SCAN relaxation of a doped cell in VASP, 2 runs (64 atoms): 612 to 665 s each on 16 vCPUs (AMD EPYC).", "r²SCAN relaxation of a doped cell in VASP (64 atoms): 895 s on 32 vCPUs (AMD EPYC).", "r²SCAN relaxation of a doped cell in VASP (32 atoms): 161 s on 8 vCPUs (AMD EPYC).", "r²SCAN bands of the doped cell in VASP (32 atoms): 363 s on 8 vCPUs (AMD EPYC).", "r²SCAN stress of the doped cell in VASP (32 atoms): 383 s on 8 vCPUs (AMD EPYC).", "r²SCAN stress of the undoped cell in VASP (32 atoms): 367 s on 8 vCPUs (AMD EPYC).", "r²SCAN bands of the undoped cell in VASP (32 atoms): 547 s on 8 vCPUs (AMD EPYC).", "r²SCAN bands of the undoped cell with carriers in a uniform background in VASP (32 atoms): 568 s on 8 vCPUs (AMD EPYC).", "TASK bands of the doped cell in VASP (32 atoms): 349 s on 8 vCPUs (AMD EPYC).", "TASK bands of the undoped cell in VASP (32 atoms): 342 s on 8 vCPUs (AMD EPYC).", "TASK bands of the undoped cell with carriers in a uniform background in VASP (32 atoms): 289 s on 8 vCPUs (AMD EPYC).", "LAK bands of the doped cell in VASP (32 atoms): 372 s on 8 vCPUs (AMD EPYC).", "LAK bands of the undoped cell in VASP (32 atoms): 285 s on 8 vCPUs (Intel Xeon).", "LAK bands of the undoped cell with carriers in a uniform background in VASP (32 atoms): 294 s on 8 vCPUs (Intel Xeon).", "HSE06 bands of the doped cell in VASP (32 atoms): 716 s on 16 vCPUs (AMD EPYC).", "HSE06 bands of the undoped cell in VASP (32 atoms): 469 s on 16 vCPUs (AMD EPYC).", "HSE06 bands of the undoped cell with carriers in a uniform background in VASP (32 atoms): 510 s on 16 vCPUs (AMD EPYC)."]}